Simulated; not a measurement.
{"formula": "LuHg", "space_group": "Pm-3m", "property": "plasma frequency and Fermi velocity", "method": {"name": "r²SCAN", "program": "The DFT code and BoltzTraP2 26.3.1", "known_error": "In our tests on 28 metals, its plasma frequencies missed the measured ones by 13% in the median and were mostly too high, most of all in the magnets Fe and FeSn, at 1.7 and 2.6 times the measured."}, "notes": ["BoltzTraP2 interpolated the bands from 168 irreducible k-points. The sums over the Fermi surface are at 300 K, without spin–orbit coupling. The plasma frequency is Drude's, unscreened. All electrons are taken to have one mean free path λ, which isn't calculated. Correlations that make electrons heavier are left out."], "values": {"plasma_frequency_eV": 5.56, "rms_fermi_velocity_1e5_m_per_s": 7.32, "resistivity_times_mean_free_path_1e-16_ohm_m2": 11.9}, "structure": {"cell": {"a": 3.618}, "sites": [["Lu", "1a", 0, 0, 0], ["Hg", "1b", 0.5, 0.5, 0.5]], "relaxed_in": "r²SCAN", "starting_structure": "a measured one from the Crystallography Open Database"}, "ground_state": {"method": "r²SCAN", "program": "dft", "energy_above_hull_meV_per_atom": 0, "magnetic_order": "none"}, "run_times": {"this_property": ["r²SCAN single point with band energies, 3 runs (2 atoms, 11×11×11 k-mesh): from 6 s (bands at 70 k-points) to 8 s (bands at 320 k-points) on 4 vCPUs (AMD EPYC), summing to 21 s.", "BoltzTraP2, band interpolation and Boltzmann transport, 2 runs (2 atoms, 3 bands): 8 s (70 irreducible k-points) and 8 s (168 irreducible k-points) on 4 vCPUs (AMD EPYC).", "Together these used 2.5 vCPU-minutes."]}}